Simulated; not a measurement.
{"formula": "CrMn2B4", "space_group": "Immm", "property": "plasma frequency and Fermi velocity", "method": {"name": "r²SCAN", "program": "The DFT code and BoltzTraP2 26.3.1", "known_error": "In our tests on 28 metals, its plasma frequencies missed the measured ones by 13% in the median and were mostly too high, most of all in the magnets Fe and FeSn, at 1.7 and 2.6 times the measured."}, "notes": ["BoltzTraP2 interpolated the bands from 605 irreducible k-points. The sums over the Fermi surface are at 300 K, without spin–orbit coupling. The plasma frequency is Drude's, unscreened. All electrons are taken to have one mean free path λ, which isn't calculated. Correlations that make electrons heavier are left out.", "These are the figures of the magnetic order that is given, and can change much with that order.", "The remaining notes are on the crystal's structure and ground state.", "r²SCAN puts the magnetic metals Cr, Fe and Co too low in energy beside many of their compounds, so one that has been made can seem unstable, most of all where that element is among its competing phases.", "r²SCAN can give a metal moments that are too large, or that the real one lacks, and can choose the wrong order."], "structure": {"cell": {"a": 2.939, "b": 3.044, "c": 12.681}, "sites": [["Cr", "2a", 0, 0, 0], ["Mn", "4j", 0.5, 0, 0.186], ["B", "4i", 0, 0, 0.4331], ["B", "4j", 0.5, 0, 0.3593]], "relaxed_in": "r²SCAN", "starting_structure": "a calculated one, made by putting other elements into a structure from the Materials Project or the Crystallography Open Database and relaxing it with the learned potential PET-OMat"}, "values": {"plasma_frequency_eV": 3.92, "rms_fermi_velocity_1e5_m_per_s": 3.58, "resistivity_times_mean_free_path_1e-16_ohm_m2": 12.5, "lowest_plasma_frequency_eV": 3.38, "highest_plasma_frequency_eV": 4.26, "resistivity_times_mean_free_path_along_best_axis_1e-16_ohm_m2": 11.3, "resistivity_times_mean_free_path_along_worst_axis_1e-16_ohm_m2": 15.7, "spin_polarisation_of_current_percent": -3}, "ground_state": {"method": "r²SCAN", "program": "dft", "energy_above_hull_meV_per_atom": 2, "magnetic_order": "ferrimagnetic"}, "notes_on_the_results": {"notes": ["The plasma frequency is 4.26 eV along b, 4.05 along a and 3.38 along c, with a root mean square of 3.92.", "The resistivity times λ is 11.3 × 10⁻¹⁶ Ω m² along b, 11.4 along a and 15.7 along c, with a harmonic mean of 12.5.", "The mean plasma frequency is 2.72 eV for the majority spin and 2.82 eV for the minority spin, which add in squares. In these sums the two spins have 0.11 and 0.27 states per eV and atom, with root-mean-square velocities of 4.66 and 3.04 × 10⁵ m/s. With one relaxation time, the current's spin polarisation is 3%, in favour of the minority spin."]}, "run_times": {"this_property": ["r²SCAN single point with band energies, 3 runs (7 atoms, 1,600 k-points, spin-polarised): from 15 s (bands at 214 k-points) to 16 s (bands at 320 k-points) on 16 vCPUs (AMD EPYC), summing to 46 s.", "BoltzTraP2, band interpolation and Boltzmann transport, 2 runs (7 atoms, 9 bands): 7 s (214 irreducible k-points) and 7 s (605 irreducible k-points) on 4 vCPUs (Intel Xeon).", "Together these used 13 vCPU-minutes."]}}